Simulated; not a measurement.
{"material": "amorphous Al₆₁Ba₃₄Si₅ oxynitride with 49% N", "family": "amorphous high-κ oxides", "design": {"base": "Al", "second": "Ba", "second_percent": 34, "third": "Si", "third_percent": 5, "fourth": null, "fourth_percent": 0, "nitrogen": 49}, "nominal_atomic_percent": {"Al": 29.21, "Ba": 16.28, "N": 25.54, "O": 26.58, "Si": 2.39}, "method": "One cell of this glass, which learned potentials quenched from the melt and DFT then relaxed. One cell's values scatter about the glass's. Springs kept the hot anions from pairing. So fast a quench leaves more disorder than a real glass has, and the composition may really crystallise or unmix. VASP then calculated the cells in r²SCAN+rVV10 at one k-point, without spin. A cell counts as relaxed if no force is over 0.15 eV/Å. A learned potential proposes how the ions follow a strain or a field, and directions in which it slides are pinned. That can leave one cell's modulus a fifth too high. The moduli are Voigt's averages, an upper bound. Neighbours are counted within 1.32 times the cation's usual distance to its three nearest anions, and their means are over the cations. The mean bond length averages each kind of bond's median. The formation energy is from the elements' crystals and molecules, whose runs had their own cutoff and k-meshes, with no correction. The electrons' responses are plain r²SCAN's. The spectrum is of independent electrons on a finer mesh, with the empty bands raised by HSE06's shift. Tauc's line is fitted where α is 30,000 to 200,000 per cm, and no gap is given where it ends well below the cells' lowest transitions. The index is at 633 nm, from ε∞ in a finite field, with that spectrum's dispersion.", "check_against_measurements": {"summary": "Against measurements on dense films and bulk glasses of oxides and oxynitrides, this method's mean error, and its root-mean-square error in a change, were: density 1% low and 5% (45 cases); Young's modulus 18% low and 21% (29 cases); index 1% high and 3% (34 cases); dielectric constant κ 3% low and 37% (76 cases); Tauc gap 13% low and 23% (31 cases, and 1 with no value). Over amorphous materials of all sorts, they were 1% high and 2% for 50 bond lengths, and 1% high and 13% for 53 coordination numbers. No formation energy or thermal conductivity was compared.", "properties": {"density": {"bar": "met", "least_change_taken_as_resolved": "12%"}, "Young's modulus": {"bar": "missed, with an error in a change of 21% (23% among films), against a bar of 11% and 64% for predicting no change", "least_change_taken_as_resolved": "26%"}, "refractive index": {"bar": "missed, with an error in a change of 4.1% among films, against a bar of 3.5% and 19% for predicting no change", "least_change_taken_as_resolved": "7%"}, "dielectric constant κ": {"bar": "missed, with an error in a change of 37% (45% among films), against a bar of 15% and 90% for predicting no change", "least_change_taken_as_resolved": "57%"}, "Tauc gap": {"bar": "missed, with an error in a change of 23%, against a bar of 9% and 39% for predicting no change", "least_change_taken_as_resolved": "26%"}, "mean bond length": {"bar": "missed, with an error in a change of 2.7% among films, against a bar of 2% and 22% for predicting no change", "least_change_taken_as_resolved": "4%"}, "mean coordination number": {"bar": "missed, with an error in a change of 13% (15% among films), against a bar of 10% and 69% for predicting no change", "least_change_taken_as_resolved": "17%"}}}, "atoms_in_the_cell": {"Al": 28, "Ba": 17, "N": 26, "O": 26, "Si": 3}, "density_g_per_cm3": 4.179, "youngs_modulus_gpa": 78.161, "mean_coordination": 4.833, "mean_bond_length_angstrom": 2.314, "formation_energy_ev_per_atom": -2.132, "static_dielectric_constant": 12.024, "refractive_index": 1.989, "tauc_gap_ev": 2.983, "bulk_modulus_gpa": 59.887, "shear_modulus_gpa": 30.473, "electronic_dielectric_constant": 3.766, "hse06_gap_between_levels_at_gamma_ev": 2.248, "failures": [], "structure_from_the_learned_potential": {"cubic_cell_side_angstrom": 11.639, "positions_angstrom": {"Al": [[2.228, 10.206, 9.701], [6.535, 1.824, 2.63], [3.471, 3.054, 9.757], [4.09, 1.483, 4.15], [8.769, 3.195, 0.65], [10.715, 5.154, 10.473], [9.559, 11.283, 5.999], [7.565, 10.044, 8.529], [3.417, 2.982, 1.392], [9.011, 3.753, 8.263], [10.953, 2.621, 5.9], [6.411, 4.003, 1.371], [2.244, 5.453, 10.982], [0.656, 11.485, 5.899], [3.336, 10.866, 5.23], [8.031, 5.315, 10.824], [5.232, 7.959, 5.853], [6.837, 7.157, 4.092], [9.177, 7.78, 10.39], [0.126, 8.058, 10.565], [6.35, 7.317, 1.062], [10.957, 10.536, 8.53], [1.908, 3.595, 4.581], [8.553, 0.758, 8.662], [6.824, 3.475, 9.429], [3.079, 8.48, 11.591], [1.884, 0.684, 3.1], [2.428, 0.366, 0.31]], "Ba": [[10.022, 0.966, 2.945], [6.949, 10.468, 4.354], [5.77, 1.174, 11.268], [0.115, 1.938, 10.234], [5.063, 10.163, 1.719], [5.453, 0.813, 7.588], [0.664, 4.813, 7.784], [3.546, 6.357, 2.629], [7.917, 3.659, 4.941], [4.353, 5.035, 6.965], [11.517, 8.899, 4.129], [9.323, 6.773, 2.062], [0.229, 4.129, 1.778], [1.445, 8.215, 7.342], [5.368, 6.836, 9.718], [9.18, 10.925, 11.567], [9.105, 6.959, 6.905]], "N": [[11.612, 6.647, 5.911], [6.77, 8.271, 2.623], [7.82, 2.347, 8.35], [2.663, 2.491, 3.244], [3.072, 1.972, 11.383], [3.315, 10.316, 8.33], [7.648, 7.091, 11.279], [7.877, 3.11, 2.332], [4.695, 7.927, 0.411], [3.224, 4.867, 9.527], [0.071, 6.389, 3.053], [1.795, 7.334, 11.101], [10.641, 6.799, 9.657], [10.112, 0.224, 9.335], [0.537, 9.61, 9.518], [11.001, 10.435, 6.72], [7.132, 3.651, 11.281], [2.901, 10.349, 11.408], [3.517, 11.428, 3.459], [4.251, 7.667, 7.355], [0.069, 3.821, 4.658], [3.459, 0.969, 5.918], [5.169, 2.699, 1.744], [9.558, 4.833, 0.213], [7.724, 5.057, 8.908], [0.702, 1.562, 6.679]], "O": [[8.143, 11.17, 7.182], [9.882, 3.842, 6.733], [10.309, 8.589, 11.591], [5.157, 6.651, 4.692], [2.801, 4.61, 0.944], [7.361, 11.401, 9.659], [1.17, 0.547, 1.481], [0.686, 4.621, 10.89], [2.607, 3.414, 6.232], [4.654, 9.788, 5.91], [5.949, 9.558, 8.225], [5.88, 1.657, 4.316], [8.124, 6.038, 4.395], [9.852, 1.827, 0.487], [7.028, 0.266, 1.94], [5.188, 2.831, 9.246], [10.426, 3.839, 9.288], [9.712, 1.384, 5.517], [1.83, 10.114, 5.628], [6.051, 5.664, 1.682], [8.728, 8.892, 9.048], [9.342, 10.527, 4.419], [6.95, 8.21, 5.629], [2.14, 5.363, 4.567], [0.541, 0.219, 4.137], [2.731, 2.037, 8.461]], "Si": [[2.356, 1.894, 6.87], [4.431, 9.34, 7.667], [0.381, 5.695, 4.564]]}}, "structure_relaxed_by_dft": {"cubic_cell_side_angstrom": 11.625, "positions_angstrom": {"Al": [[2.229, 10.228, 9.688], [6.54, 1.83, 2.636], [3.462, 3.047, 9.755], [4.078, 1.45, 4.14], [8.755, 3.216, 0.655], [10.702, 5.17, 10.457], [9.53, 11.274, 5.984], [7.548, 10.032, 8.502], [3.415, 2.989, 1.398], [8.994, 3.763, 8.245], [10.94, 2.614, 5.891], [6.398, 3.997, 1.374], [2.237, 5.453, 10.98], [0.64, 11.455, 5.885], [3.315, 10.811, 5.2], [8.019, 5.318, 10.823], [5.233, 7.909, 5.85], [6.866, 7.157, 4.094], [9.161, 7.786, 10.381], [0.121, 8.081, 10.558], [6.345, 7.298, 1.079], [10.936, 10.546, 8.514], [1.918, 3.573, 4.574], [8.522, 0.767, 8.624], [6.82, 3.48, 9.427], [3.083, 8.483, 11.572], [1.864, 0.673, 3.095], [2.425, 0.379, 0.322]], "Ba": [[9.98, 0.954, 2.923], [6.913, 10.461, 4.367], [5.759, 1.171, 11.248], [0.102, 1.951, 10.228], [5.111, 10.165, 1.696], [5.381, 0.787, 7.637], [0.696, 4.797, 7.774], [3.538, 6.367, 2.661], [7.923, 3.715, 4.925], [4.375, 4.965, 6.992], [11.441, 8.862, 4.137], [9.351, 6.803, 2.047], [0.22, 4.097, 1.777], [1.433, 8.187, 7.338], [5.359, 6.824, 9.711], [9.158, 10.946, 11.544], [9.136, 6.963, 6.891]], "N": [[11.6, 6.627, 5.907], [6.764, 8.264, 2.628], [7.794, 2.362, 8.329], [2.667, 2.47, 3.241], [3.074, 1.979, 11.376], [3.326, 10.309, 8.321], [7.642, 7.09, 11.286], [7.871, 3.123, 2.334], [4.69, 7.916, 0.425], [3.194, 4.855, 9.51], [0.113, 6.36, 3.038], [1.796, 7.34, 11.072], [10.632, 6.82, 9.647], [10.084, 0.254, 9.304], [0.539, 9.632, 9.505], [10.967, 10.408, 6.704], [7.124, 3.661, 11.276], [2.912, 10.357, 11.395], [3.495, 11.389, 3.435], [4.236, 7.626, 7.348], [0.082, 3.814, 4.66], [3.436, 0.92, 5.896], [5.168, 2.682, 1.737], [9.551, 4.845, 0.213], [7.71, 5.06, 8.905], [0.696, 1.544, 6.684]], "O": [[8.115, 11.165, 7.157], [9.872, 3.842, 6.719], [10.289, 8.606, 11.579], [5.215, 6.572, 4.711], [2.796, 4.619, 0.95], [7.332, 11.395, 9.626], [1.155, 0.579, 1.475], [0.679, 4.631, 10.882], [2.621, 3.374, 6.216], [4.624, 9.732, 5.891], [5.941, 9.528, 8.198], [5.861, 1.645, 4.308], [8.202, 6.087, 4.378], [9.844, 1.853, 0.476], [7.068, 0.28, 1.954], [5.181, 2.842, 9.255], [10.409, 3.861, 9.269], [9.699, 1.381, 5.498], [1.803, 10.073, 5.597], [6.036, 5.65, 1.688], [8.711, 8.894, 9.048], [9.309, 10.508, 4.406], [6.946, 8.202, 5.624], [2.155, 5.342, 4.595], [0.522, 0.222, 4.132], [2.774, 2.0, 8.443]], "Si": [[2.354, 1.857, 6.854], [4.417, 9.3, 7.651], [0.406, 5.673, 4.561]]}}, "run_times": ["melt and quench on the learned potential PET-MAD-S 1.6 (with VASP's single points, to correct its pressure), 6 runs (98 to 103 atoms): 6,532 to 7,240 s each on 4 vCPUs (AMD EPYC).", "r²SCAN+rVV10 relaxation in VASP, 6 runs (98 to 103 atoms): 420 to 907 s each on 16 vCPUs (AMD EPYC, Intel Xeon).", "r²SCAN response to a field in VASP, 4 runs (98 to 103 atoms): 871 to 1,364 s each on 16 vCPUs (AMD EPYC, Intel Xeon).", "r²SCAN+rVV10 force constants in VASP, 4 runs (98 to 103 atoms): 489 to 737 s each on 16 vCPUs (AMD EPYC, Intel Xeon).", "r²SCAN+rVV10 elastic constants in VASP, 6 runs (98 to 103 atoms): 1,033 to 1,671 s each on 16 vCPUs (AMD EPYC).", "HSE06 levels in VASP, 4 runs (98 to 103 atoms): 181 to 297 s each on 16 vCPUs (AMD EPYC, Intel Xeon).", "r²SCAN optical spectrum in VASP, 4 runs (98 to 103 atoms): 629 to 1,316 s each on 16 vCPUs (AMD EPYC, Intel Xeon)."]}